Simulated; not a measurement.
{"subject": "Diffusion of one Cu adatom on Mo(110) with Pb in a quarter of its top layer", "series": ["Adatoms on Mo(110) with Pb in a quarter of its top layer, in which the adatom changes", "Cu adatoms on Mo(110), with a solute in a quarter of its top layer, in which the solute changes"], "substrate": "The cell has Mo₆₀Pb₄ and one adatom, in 10.89 × 10.89 Å at 109°, and is 22.2 Å high. It was cut from the bcc crystal (a = 3.143 Å in r²SCAN+rVV10), with close-packed rows along x, and its lowest 32 atoms are held. The added element's arrangement is a chosen model, p(2×2), and wasn't compared with others, such as mixed, clustered or misfitted ones. The clean slab was relaxed in each semilocal method, also from one random shake, which found nothing lower by over 0.02 eV. No other reconstruction was tried, whatever the real face does.", "method": {"r²SCAN+rVV10": "Plane-wave PAW in the DFT code, with a cutoff of 450 eV (the middle of a smooth one), 3 × 3 k-points centred on Γ, Gaussian smearing of 0.15 eV extrapolated to zero, and a dipole correction. Sites and saddles were run without spin, unless a test of each found a lower magnetic state. Each site and saddle is converged to 0.03 eV/Å on DFT's own forces, and each saddle's DFT curvature along its path is negative or nearly zero, unless a doubt says otherwise. Forces had an SCF tolerance of 1e-6 eV an atom, which is looser than the default. Each energy had the default, and the program's search for lower electronic states.", "PBEsol": "Converged in the same way at its own lattice constant (-0.4%), with a cutoff of 420 eV. Its points began at r²SCAN+rVV10's, and it had no search of its own for other sites or paths.", "RPBE": "Converged in the same way at its own lattice constant (+1.0%), with a cutoff of 420 eV. Its points began at r²SCAN+rVV10's, and it had no search of its own for other sites or paths.", "search": "The learned potential PET-MAD-S v1.6.0, corrected to this case's 19 r²SCAN+rVV10 points, proposed the structures. From 14 unlike places it found 2 sites and traced 4 paths between sites, and 2 exchanges with one surface atom, of which DFT followed the lowest if it came within about 0.6 eV of the hops. Every energy here is DFT's, but which sites a saddle joins, and the stability of each point in other directions, rest on that corrected potential. An exchange that DFT didn't follow can still end far below the adatom's lowest site.", "left_out": "The energies have no zero-point or thermal part, and no spin–orbit coupling. The cell is neutral, and the surface has no defects but those named."}, "known_errors": ["No measurement on a strained, capped, alloyed or partly covered metal was compared. Against 87 measured barriers on flat faces, mostly of metals, r²SCAN+rVV10's median error is 26% (0.08 eV), more often too high than too low, which misses our mark of 20%. Between cases that share an adatom or a substrate and differ by over 0.1 eV, it has the right order in 169 of 186 pairs, with a mean error of 47% of the mean difference. The measurements have errors too, and those of different laboratories sometimes differ severalfold. On the 67 that all three have, the median errors are 25% in r²SCAN+rVV10, 26% in PBEsol and 19% in RPBE.", "Against 26 measured adsorption energies of metal atoms, nearly all on metals, r²SCAN+rVV10's median error is 26% (0.53 eV; always guessing the measured median gives 15%), and it binds too strongly in 21. That misses our mark of 10%.", "A harder search from other starts, begun on another potential, was made for 24 random cases of this sort. It changed none of 31 barriers by over 0.03 eV, and 2 more had a value in only one of the searches. Rearranged structures are only met by chance, and it met one over 0.1 eV below the usual search's lowest in 1 of those cases. In one its lowest site was 1.6 eV (20%) higher.", "In 15 random cases on flat metals, two more layers with a finer k-mesh and more vacuum changed barriers by a mean of 0.01 eV (2% of their mean size) and at most 0.03 eV, and adsorption energies by a mean of 0.04 eV (1% or less of their mean size) and at most 0.14 eV. In 1 case the larger cell gave no barrier. In one more the two cells' lowest sites were unlike structures, 2.8 eV apart.", "In 11 random cases on flat metals, a wider cell changed barriers by a mean of 0.01 eV (3% of their mean size) and at most 0.07 eV, and adsorption energies by a mean of 0.04 eV (1% of their mean size) and at most 0.11 eV. In one more the two cells' lowest sites were unlike structures, 1.1 eV apart."], "meanings": "An adsorption energy is from the clean slab and the free atom, and is negative where the atom binds. A barrier for hopping is the highest saddle on the lowest route that was found from the adatom's lowest site to a copy of it, less that site's energy. A structure counts as rearranged, and not as a site, if an atom of the slab has left its place, or if the adatom lies over 2 Å below where it would touch the slab from above (by covalent radii).", "energies_eV": {"barrier for hopping, in the easiest direction": {"r²SCAN+rVV10": 0.784, "PBEsol": 0.763, "RPBE": 0.622}, "adsorption energy": {"r²SCAN+rVV10": -3.448, "PBEsol": -3.446, "RPBE": -2.632}}, "agreement_between_methods": ["The barrier for hopping spans 0.162 eV among these 3 methods, or 22% of their mean size.", "The adsorption energy spans 0.816 eV among these 3 methods, or 26% of their mean size.", "They agree on the sign of each energy that more than one of them gives."], "rates_per_second": {"about": "At 25, 100, 250 and 400 °C, for crossing one copy of that saddle from the site that its barrier counts from, by transition-state theory with no tunnelling or recrossing. Every method takes r²SCAN+rVV10's prefactors, which treat the adatom alone, on a held slab, as a quantum harmonic oscillator. The prefactors haven't been checked against measurements, and an error of 0.1 eV in a barrier changes a rate 49-fold at 25 °C and 5.6-fold at 400 °C.", "hopping, in the easiest direction": {"prefactor": "7.3e12, 7.2e12, 7.2e12, 7.2e12 (from vibrations of 2.8, 3.1 and 5.0 THz at the site, and 1.1 and 5.6 THz across the saddle)", "r²SCAN+rVV10": "4.1e-1, 1.9e2, 2.0e5, 9.7e6", "PBEsol": "9.2e-1, 3.6e2, 3.2e5, 1.4e7", "RPBE": "2.2e2, 2.9e4, 7.3e6, 1.6e8", "fastest_over_slowest": "5.5e2, 1.5e2, 36, 16"}}, "routes_in_r²SCAN+rVV10": {"barrier for hopping, in the easiest direction": "Routes of this height span the whole plane. On the corrected potential one of them has 2 moves, of 3.3 and 2.2 Å, and advances by (5.4, 0.0) Å."}, "sites_and_saddles_in_r²SCAN+rVV10": {"lowest site": {"place": "0.3 Å from a threefold site", "nearest_neighbours_A": "2 Mo at 2.56, 1 Mo at 2.60, 1 Pb at 2.88", "height_over_the_clean_slab's_outermost_atom_A": 1.02, "most_displaced_atom_of_the_slab": "Mo, by 0.16 Å", "adatom's_Bader_charge_e": -0.26, "adatom's_Hirshfeld_moment_muB": 0.0, "change_in_the_work_function_eV": -0.14, "atoms_around_the_adatom_A": "Cu 0.00 0.00 0.00; Mo -1.36 -1.15 -1.83; Mo 0.63 1.67 -1.83; Mo 1.52 -1.07 -1.81; Pb -2.18 1.54 -1.10; Pb 3.31 1.50 -0.90; Pb -0.32 -3.62 -0.90; Mo -0.40 0.28 -3.92"}, "saddle of the hop": {"energy_over_the_lowest_site_eV": 0.784, "place": "0.3 Å from the site atop an atom", "nearest_neighbours_A": "1 Mo at 2.37", "height_over_the_clean_slab's_outermost_atom_A": 1.51, "most_displaced_atom_of_the_slab": "Pb, by 0.04 Å", "adatom's_Bader_charge_e": -0.11, "adatom's_Hirshfeld_moment_muB": 0.0, "change_in_the_work_function_eV": -0.23, "adatom's_rough_share_of_the_motion_along_the_path": 0.98, "atoms_around_the_adatom_A": "Cu 0.00 0.00 0.00; Mo 0.08 -0.23 -2.36; Pb -0.83 2.35 -1.47; Pb 0.96 -2.80 -1.51; Mo -2.63 -0.24 -2.30; Mo 2.79 -0.24 -2.31; Mo 1.89 2.33 -2.36; Mo -1.76 -2.84 -2.36"}, "other site 1": {"energy_over_the_lowest_site_eV": 0.531, "nearest_neighbours_A": "1 Mo at 2.43, 1 Pb at 2.54, 1 Mo at 2.79, 1 Mo at 2.82", "height_over_the_clean_slab's_outermost_atom_A": 1.07, "most_displaced_atom_of_the_slab": "Pb, by 0.73 Å", "adatom's_Bader_charge_e": -0.23, "adatom's_Hirshfeld_moment_muB": 0.0, "change_in_the_work_function_eV": -0.09, "atoms_around_the_adatom_A": "Cu 0.00 0.00 0.00; Mo -0.87 -1.18 -1.94; Pb 1.40 2.03 -0.62; Mo 1.94 -0.77 -1.85; Mo -1.41 1.59 -1.85; Mo 0.14 0.25 -4.01; Mo 0.09 -3.64 -1.91; Mo -3.51 -1.10 -1.91"}}, "clean_surface": {"work_function_eV": {"r²SCAN+rVV10": 4.33, "PBEsol": 4.31, "RPBE": 4.03}}, "free_atom": {"moment_muB": {"r²SCAN+rVV10": 1.0, "PBEsol": 1.0, "RPBE": 1.0}}, "run_times": ["r²SCAN+rVV10 relaxation of a bulk metal in the DFT code (1 atoms): 9 s on 8 vCPUs (AMD EPYC).", "r²SCAN+rVV10 relaxation of a clean slab (64 atoms): 593 s on 16 vCPUs (AMD EPYC).", "search for sites and paths on the learned potential PET-MAD-S v1.6.0 (65 atoms): 138 s on 8 vCPUs (Intel Xeon).", "r²SCAN+rVV10 single points that steer the search in the DFT code, 4 runs (65 atoms): 53 to 428 s each on 16 vCPUs (AMD EPYC, Intel Xeon).", "search for sites and paths on the learned potential PET-MAD-S v1.6.0, corrected to the DFT points so far, 3 runs (65 atoms): 189 to 315 s each on 8 vCPUs (AMD EPYC).", "r²SCAN+rVV10 points that settle a minimum, and its search for lower states, in the DFT code, 2 runs (65 atoms): 448 to 526 s each on 16 vCPUs (AMD EPYC).", "r²SCAN+rVV10 points that settle a saddle, and its search for lower states, in the DFT code (65 atoms): 856 s on 16 vCPUs (Intel Xeon 6975P-C).", "r²SCAN+rVV10 single point of a clean slab, with the search for lower states, in the DFT code (64 atoms): 1,400 s on 16 vCPUs (Intel Xeon).", "r²SCAN+rVV10 states of a free atom in the DFT code (1 atoms): 31 s on 8 vCPUs (AMD EPYC).", "r²SCAN+rVV10 single points for the adatom's vibrations in the DFT code, 2 runs (65 atoms): 431 to 570 s each on 16 vCPUs (Intel Xeon).", "PBEsol relaxation of a bulk metal in the DFT code (1 atoms): 7 s on 8 vCPUs (AMD EPYC).", "PBEsol relaxation of a clean slab, 2 runs (64 atoms): 38 to 457 s each on 16 vCPUs (AMD EPYC).", "PBEsol single point of a clean slab, with the search for lower states, in the DFT code (64 atoms): 176 s on 16 vCPUs (AMD EPYC).", "PBEsol states of a free atom in the DFT code (1 atoms): 11 s on 8 vCPUs (AMD EPYC).", "PBEsol points that settle a minimum, and its search for lower states, in the DFT code (65 atoms): 383 s on 16 vCPUs (Intel Xeon 6975P-C).", "PBEsol points that settle a saddle, and its search for lower states, in the DFT code (65 atoms): 487 s on 16 vCPUs (Intel Xeon).", "RPBE relaxation of a bulk metal in the DFT code (1 atoms): 7 s on 8 vCPUs (AMD EPYC).", "RPBE relaxation of a clean slab, 2 runs (64 atoms): 35 to 549 s each on 16 vCPUs (AMD EPYC, Intel Xeon).", "RPBE single point of a clean slab, with the search for lower states, in the DFT code (64 atoms): 246 s on 16 vCPUs (Intel Xeon).", "RPBE states of a free atom in the DFT code (1 atoms): 11 s on 8 vCPUs (AMD EPYC).", "RPBE points that settle a minimum, and its search for lower states, in the DFT code (65 atoms): 414 s on 16 vCPUs (Intel Xeon).", "RPBE points that settle a saddle, and its search for lower states, in the DFT code (65 atoms): 335 s on 16 vCPUs (AMD EPYC)."]}